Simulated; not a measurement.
{"formula": "SrCuMgF6", "space_group": "P-31c", "property": "band gap and magnetic moments under pressure", "method": {"name": "r²SCAN, from cells of slightly less and more volume with the shape and atoms relaxed, at 0 K", "program": "dft", "known_error": "In our tests of r²SCAN on nine mostly stiff crystals without moments, the gap's dE/d ln V was on average 1.0 eV from the measured one and its dE/dP 7 meV per GPa, though a soft crystal's error per GPa can be many times that, and those tests say nothing of a magnet's slopes."}, "notes": ["The remaining notes are on the crystal's structure and ground state.", "r²SCAN can choose the wrong magnetic order, or give one to a crystal that really has none."], "caution": "Some of these results are doubtful; see the notes after them.", "structure": {"cell": {"a": 5.253, "c": 10.435}, "sites": [["Sr", "2b", 0, 0, 0], ["Cu", "2c", "1/3", "2/3", 0.25], ["Mg", "2d", "2/3", "1/3", 0.25], ["F", "12i", 0.0055, 0.3685, 0.6442]], "relaxed_in": "r²SCAN", "starting_structure": "a calculated one from the Alexandria database"}, "values": {"gap_slope_with_pressure_meV_per_GPa": -7.7, "gap_slope_with_log_volume_eV": 0.56, "least_direct_gap_slope_with_log_volume_eV": 0.5, "log_moment_slope_with_log_volume": 0.0, "hydrostatic_bulk_modulus_GPa": 72.0}, "ground_state": {"method": "r²SCAN", "program": "dft", "energy_above_hull_meV_per_atom": 49, "band_gap_eV": 1.12, "magnetic_order": "ferromagnetic", "kind_of_order_is_decided_in_this_method": false}, "notes_on_the_results": {"notes": ["With 2% less and more volume (steps of 0.02 in ln V), and the shape and atoms relaxed, in the same magnetic order, the pressure changes by +1.50 and −1.38 GPa, which is a bulk modulus of 72.0 GPa. Each 1% of volume changes a by 0.26% and c by 0.49%.", "The r²SCAN gap changes by −11 meV when squeezed and by +11 meV when stretched, so dE/d ln V is 0.56 eV and dE/dP is −7.7 meV per GPa.", "The least direct gap changes by −10 meV when squeezed and by +10 meV when stretched, so its dE/d ln V is 0.50 eV and its dE/dP is −7.0 meV per GPa.", "The integral of the spin density's size, which is 0.12 μB per atom, changes by 0.00% when squeezed and by 0.00% when stretched, so d ln m/d ln V is 0.00. The net moment doesn't change.", "Its elastic constants didn't settle whether the structure is mechanically stable, and these results are for it with its symmetry kept.", "A slope of under 1 eV in the volume is within the method's error, so even its sign is unsure.", "The remaining notes are on the crystal's structure and ground state.", "The magnetic order is undecided, since the lowest states are too close to rank with confidence.", "The gap depends on the order: in r²SCAN and on the same k-points, another state, with opposed spins and no net moment, has a gap that is 0.05 eV wider.", "A distortion to a lower symmetry strains the crystal by up to 2.4% and shifts atoms by up to 0.09 Å, which is averaged out in the structure that is given.", "Without a U, the gap in r²SCAN of a compound with moments on an open d shell can be several times too narrow."]}, "run_times": {"this_property": ["r²SCAN relaxation in a fixed cell, 7 runs (18 atoms, 144 k-points, spin-polarised): from 18 s (1 step) to 42 s (6 steps) on 16 vCPUs (AMD EPYC), summing to 3.4 min.", "r²SCAN single point with band energies, 3 runs (18 atoms, 144 k-points, spin-polarised): from 18 s (bands at 55 k-points) to 23 s (bands at 60 k-points) on 16 vCPUs (AMD EPYC), summing to 60 s.", "Together these used 71 vCPU-minutes."]}}